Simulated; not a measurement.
{"formula": "Ca2Pd2Sn", "space_group": "Immm", "property": "Bader charges", "method": {"name": "r²SCAN, with Bader's analysis of the density", "program": "our DFT code", "known_error": "In our tests on over 100 crystals, our DFT code's and VASP's mean charges of an element differed by 0.01 e in the median, and by about 0.3 e at most, in perchlorates, where our DFT code's match a calculation with all the electrons."}, "notes": ["A Bader charge is not an oxidation state: in a salt it's usually smaller, and in an alloy it also counts how the atoms share the space.", "Our own script averages the atoms' charges, and gives any maximum of the density on a bond between two like atoms of a non-metal or metalloid to those atoms.", "Electrons between the atoms, as in an electride, count as an atom's unless the density has a maximum there.", "The values leave out spin–orbit coupling."], "structure": {"cell": {"a": 4.49, "b": 5.734, "c": 8.879}, "sites": [["Ca", "4i", 0, 0, 0.299], ["Pd", "4g", 0, 0.2629, 0], ["Sn", "2b", 0, 0.5, 0.5]], "relaxed_in": "r²SCAN", "starting_structure": "a calculated one from the Alexandria database"}, "values": {"mean_charges_e": {"Ca": 1.38, "Pd": -1.11, "Sn": -0.55}, "mean_basin_volumes_Å3": {"Ca": 14.5, "Pd": 27.0, "Sn": 31.2}}, "ground_state": {"method": "r²SCAN", "program": "our DFT code", "energy_above_hull_meV_per_atom": 6, "magnetic_order": "none"}, "notes_on_the_results": {"notes": ["The remaining notes are on the crystal's structure and ground state.", "The crystal lies 6 meV per atom above another structure of this formula, one from OQMD in space group C2/c."]}, "run_times": {"this_property": ["Our DFT code, r²SCAN single point with Bader charges (5 atoms, 864 k-points): 35 s on 4 vCPUs (Intel Xeon)."]}}